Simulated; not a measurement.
{"formula": "BiCu3S4", "space_group": "Pmn2_1", "property": "phonon spectrum", "method": {"name": "harmonic phonons by finite displacements in r²SCAN", "program": "The DFT code for the forces and phonopy 4.13 for the interpolation, with our own scripts for the force constants and sums", "known_error": "In our tests on crystals that r²SCAN makes metals without moments, the entropy at 298 K was typically 2% from the measured one and at worst 13% too low (13 crystals), the highest optical frequency at Γ, without any longitudinal shift, typically 4% and at worst 14% (14), and the zone's boundary wasn't tested."}, "notes": ["The force constants are from frozen waves at 8 distinct wavevectors, on a superlattice that is at least 12 Å across. The softest waves were calculated again with more k-points.", "The electrons are smeared by 0.15 eV, which weakens any anomaly that comes from the Fermi surface.", "The sums over the modes are given whether or not the crystal survives to each temperature, and leave out anharmonicity, thermal expansion and the electrons' part.", "The k-points can move a metal's low modes far: in our tests a denser mesh raised one by half in one metal, and made a large imaginary one real in another.", "An instability that the Fermi surface causes between the calculated wavevectors could be missed, as could a weak one to a uniform strain.", "The Debye temperature is that of a Debye spectrum with the same mean frequency, and can lie far from the usual one, which rests on the sound waves.", "The dispersion's lines are in the reciprocal axes of the conventional cell, and run from Γ up to the wave that doubles the primitive cell. A point with * is interpolated, which is least sure for the lowest branches, and can make a real mode imaginary.", "Wavevectors q are in the reciprocal axes of the conventional cell.", "The vibrations are calculated without spin–orbit coupling, which can shift them with such heavy atoms."], "structure": {"cell": {"a": 7.644, "b": 6.555, "c": 6.437}, "sites": [["Bi", "2a", 0, 0.1666, 0], ["Cu", "2a", 0, 0.8214, 0.4973], ["Cu", "4b", 0.2491, 0.3328, 0.4927], ["S", "2a", 0, 0.1569, 0.4238], ["S", "2a", 0, 0.7917, 0.8474], ["S", "4b", 0.2228, 0.6477, 0.3432]], "relaxed_in": "r²SCAN", "starting_structure": "a calculated one from the Alexandria database"}, "values": {"has_imaginary_modes": false, "highest_frequency_cm-1": 312, "optical_frequencies_at_gamma_cm-1": [29, 39, 56, 61, 62, 66, 78, 78, 83, 85, 87, 92, 100, 103, 129, 137, 143, 151, 153, 156, 163, 196, 202, 218, 227, 234, 234, 241, 241, 244, 254, 259, 268, 271, 271, 277, 279, 281, 287, 292, 296, 296, 304, 306, 312], "frequencies_at_zone_boundary_cm-1": {"q = (1/2, 0, 1/2)": [14, 14, 39, 39, 49, 49, 66, 66, 74, 74, 76, 76, 91, 91, 92, 92, 123, 123, 134, 134, 151, 151, 159, 159, 182, 182, 222, 222, 231, 231, 233, 233, 262, 262, 266, 266, 272, 272, 278, 278, 286, 286, 293, 293, 294, 294, 310, 310], "q = (0, 1/2, 1/2)": [18, 18, 20, 20, 44, 44, 60, 60, 73, 73, 75, 75, 80, 80, 81, 81, 129, 129, 136, 136, 149, 149, 162, 162, 182, 182, 213, 213, 220, 220, 250, 250, 254, 254, 266, 266, 277, 277, 278, 278, 284, 284, 296, 296, 296, 296, 305, 305], "q = (0, 0, 1/2)": [25, 25, 29, 29, 36, 36, 57, 57, 70, 70, 78, 78, 87, 87, 88, 88, 108, 108, 147, 147, 152, 152, 163, 163, 187, 187, 218, 218, 230, 230, 251, 251, 252, 252, 266, 266, 272, 272, 278, 278, 288, 288, 292, 292, 294, 294, 312, 312], "q = (1/2, 1/2, 1/2)": [25, 25, 40, 40, 52, 52, 71, 71, 73, 73, 76, 76, 82, 82, 85, 85, 139, 139, 139, 139, 144, 144, 152, 152, 179, 179, 214, 214, 222, 222, 237, 237, 257, 257, 273, 273, 275, 275, 279, 279, 288, 288, 291, 291, 295, 295, 301, 301], "q = (0, 1/2, 0)": [25, 26, 31, 38, 42, 52, 56, 57, 68, 73, 83, 88, 89, 91, 96, 100, 105, 107, 135, 148, 153, 153, 156, 159, 188, 204, 214, 219, 219, 227, 241, 243, 249, 258, 269, 269, 272, 275, 280, 284, 287, 288, 292, 293, 297, 301, 303, 308], "q = (1/2, 0, 0)": [31, 31, 40, 40, 51, 51, 66, 66, 81, 81, 87, 87, 94, 94, 96, 96, 100, 100, 142, 142, 149, 149, 157, 157, 201, 201, 221, 221, 232, 232, 237, 237, 252, 252, 268, 268, 271, 271, 281, 281, 282, 282, 295, 295, 302, 302, 309, 309], "q = (1/2, 1/2, 0)": [34, 34, 46, 46, 54, 54, 65, 65, 74, 74, 83, 83, 95, 95, 101, 101, 116, 116, 131, 131, 153, 153, 157, 157, 197, 197, 216, 216, 232, 232, 232, 232, 254, 254, 272, 272, 275, 275, 284, 284, 287, 287, 290, 290, 298, 298, 305, 305]}, "dispersion_cm-1": {"(ζ, 0, 0)": {"ζ = 0": [0, 0, 0, 29, 39, 56, 61, 62, 66, 78, 78, 83, 85, 87, 92, 100, 103, 129, 137, 143, 151, 153, 157, 163, 196, 202, 218, 227, 234, 234, 241, 241, 244, 254, 259, 268, 271, 271, 277, 279, 281, 287, 292, 296, 296, 304, 306, 312], "ζ = 1/4*": [17, 18, 38, 41, 42, 55, 62, 66, 74, 75, 79, 84, 87, 89, 93, 99, 102, 120, 139, 145, 149, 153, 155, 161, 198, 202, 217, 227, 233, 234, 236, 239, 249, 253, 264, 268, 270, 275, 279, 279, 282, 285, 293, 294, 300, 304, 307, 310], "ζ = 1/2": [31, 31, 40, 40, 51, 51, 66, 66, 81, 81, 87, 87, 94, 94, 96, 96, 100, 100, 142, 142, 149, 149, 157, 157, 201, 201, 221, 221, 232, 232, 237, 237, 252, 252, 268, 268, 271, 271, 281, 281, 282, 282, 295, 295, 302, 302, 309, 309]}, "(0, ζ, 0)": {"ζ = 0": [0, 0, 0, 29, 39, 56, 61, 62, 66, 78, 78, 83, 85, 87, 92, 100, 103, 129, 137, 143, 151, 153, 157, 163, 196, 202, 218, 227, 234, 234, 241, 241, 244, 254, 259, 268, 271, 271, 277, 279, 281, 287, 292, 296, 296, 304, 306, 312], "ζ = 1/4*": [17, 17, 30, 43, 45, 52, 61, 62, 67, 74, 76, 80, 82, 87, 94, 98, 103, 130, 132, 145, 153, 153, 158, 160, 191, 205, 216, 224, 225, 230, 241, 241, 246, 259, 264, 266, 273, 274, 279, 282, 284, 290, 291, 294, 297, 301, 304, 310], "ζ = 1/2": [25, 26, 31, 38, 42, 52, 56, 57, 68, 73, 83, 88, 89, 91, 96, 100, 105, 107, 135, 148, 153, 153, 156, 159, 188, 204, 214, 219, 219, 227, 241, 243, 249, 258, 269, 269, 272, 275, 280, 284, 287, 288, 292, 293, 297, 301, 303, 308]}, "(0, 0, ζ)": {"ζ = 0": [0, 0, 0, 29, 39, 56, 61, 62, 66, 78, 78, 83, 85, 87, 92, 100, 103, 129, 137, 143, 151, 153, 157, 163, 196, 202, 218, 227, 234, 234, 241, 241, 244, 254, 259, 268, 271, 271, 277, 279, 281, 287, 292, 296, 296, 304, 306, 312], "ζ = 1/4*": [16, 17, 27, 36, 47, 50, 56, 61, 65, 73, 74, 77, 84, 89, 89, 92, 95, 136, 138, 144, 153, 153, 160, 162, 186, 196, 217, 223, 230, 233, 244, 248, 249, 257, 258, 269, 272, 273, 278, 281, 283, 290, 290, 292, 294, 304, 308, 309], "ζ = 1/2": [25, 25, 29, 29, 36, 36, 57, 57, 70, 70, 78, 78, 87, 87, 88, 88, 108, 108, 147, 147, 152, 152, 163, 163, 187, 187, 218, 218, 230, 230, 251, 251, 252, 252, 266, 266, 272, 272, 278, 278, 288, 288, 292, 292, 294, 294, 312, 312]}}, "density_of_states": {"bin_width_cm-1": 20, "percent_of_modes": [1, 7, 6, 10, 10, 2, 3, 10, 1, 4, 3, 7, 6, 11, 14, 5]}, "mean_frequency_cm-1": 175, "mean_frequency_by_element_cm-1": {"Bi": 76, "Cu": 132, "S": 233}, "debye_temperature_of_the_mean_frequency_K": 336, "widest_gap_cm-1": 16, "branch_groups": [{"branches": 24, "range_cm-1": [0, 163], "kinetic_energy_percent": {"Cu": 63, "Bi": 22, "S": 16}}, {"branches": 2, "range_cm-1": [179, 205], "kinetic_energy_percent": {"S": 74, "Cu": 14, "Bi": 12}}, {"branches": 22, "range_cm-1": [212, 312], "kinetic_energy_percent": {"S": 85, "Cu": 12}}], "zero_point_energy_meV_per_atom": 32.6, "vibrational_free_energy_meV_per_atom": {"50 K": 31, "100 K": 26, "200 K": 5, "298 K": -26, "600 K": -166, "1000 K": -410}, "vibrational_entropy_J_per_K_mol_atoms": {"50 K": 5.7, "100 K": 13.6, "200 K": 26.4, "298 K": 35.3, "600 K": 52.1, "1000 K": 64.7}, "isochoric_heat_capacity_J_per_K_mol_atoms": {"50 K": 8.0, "100 K": 15.1, "200 K": 21.3, "298 K": 23.2, "600 K": 24.5, "1000 K": 24.8}, "isochoric_specific_heat_at_298_K_J_per_g_K": 0.351, "mean_on_site_force_constant_N_per_m": {"Bi": 121, "Cu": 83, "S": 114}, "rms_displacement_along_one_axis_at_298_K_Å": {"Bi": 0.144, "Cu": 0.135, "S": 0.145}, "rms_displacement_along_one_axis_at_0_K_Å": {"Bi": 0.041, "Cu": 0.052, "S": 0.057}, "rms_displacement_by_axis_at_298_K_Å": {"Bi": {"a": 0.151, "b": 0.14, "c": 0.141}, "Cu": {"a": 0.137, "b": 0.136, "c": 0.133}, "S": {"a": 0.144, "b": 0.141, "c": 0.15}}}, "ground_state": {"method": "r²SCAN", "program": "dft", "energy_above_hull_meV_per_atom": 39, "magnetic_order": "none"}, "notes_on_the_results": {"notes": ["The zone's boundary is listed only where a wave doubles the cell. The softest mode there has 44% of its kinetic energy on Bi, 35% on S and 22% on Cu. S moves furthest."]}, "run_times": {"this_property": ["r²SCAN single point (16 atoms, 128 k-points): 65 s on 4 vCPUs (Intel Xeon).", "r²SCAN single point, 205 runs: from 10 s (16 atoms, 128 k-points) to 4.2 min (32 atoms, 144 k-points) on 16 vCPUs, summing to 4.7 h.", "phonopy, phonon spectrum and thermal properties from given force constants (16 atoms): 2 s on 4 vCPUs (AMD EPYC).", "phonopy, phonon density of states from given force constants (16 atoms): 2 s on 4 vCPUs (AMD EPYC).", "phonopy, phonon dispersion from given force constants (16 atoms): 1 s on 4 vCPUs (AMD EPYC).", "Together these used 75 vCPU-hours."]}}